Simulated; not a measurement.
{"property": "hyperfine couplings of a paramagnetic defect, as ESR and ENDOR would see them", "host": "monoclinic HfO₂", "formula": "HfO2", "defect": "Ag on a site of Hf", "symbol": "Ag_Hf", "charge": -2, "spin_S": "1/2", "method": "Every coupling is calculated by DFT, and not measured, in the plane-wave PAW program VASP 6.6.1 (a patched build), with the tensors as in Szász, Hornos, Marsman and Gali (Phys. Rev. B 88, 075202). Each is under its method's name: the screened hybrid HSE06; DD-PBE0, an unscreened hybrid with a share of 1/ε∞ = 0.22 of exact exchange (with ε∞ from r²SCAN in our DFT code); the meta-GGA r²SCAN; or the GGA PBEsol. With less exact exchange a trapped carrier tends to spread further. The cell has 144 sites, on r²SCAN's lattice from our DFT code, with the Γ point alone, a cutoff of 400 eV and the PAW files Ag_sv_GW, Hf_sv and O. The starting structure and the spin came from an earlier search over sites, shapes and spins, in r²SCAN and HSE06 in our DFT code. HSE06 relaxed it at that spin, aiming at forces under 0.05 eV/Å. Each method was then made self-consistent at that one structure and spin, from HSE06's orbitals. The contact term includes VASP's perturbative term for the core's polarisation at Ag and O, which VASP finds with a GGA's potential in every method. It leaves out the frozen core's polarisation at Hf. No quadrupole coupling is given for Hf, as the field gradient there depends too much on the PAW file or on spin–orbit coupling. The calculation is scalar-relativistic, with no spin–orbit coupling, and so has no g shift and no orbital term. It has no vibrations either. Nuclear spins, moments and abundances are from EasySpin's table, after Stone (IAEA INDC(NDS)-0658 and 0650).", "lab_check": "For transition-metal guests' own nuclei, the method missed its check against 28 measured couplings: HSE06's median error in a coupling's size was 39%, with 8 within 30%. DD-PBE0's was 39%, r²SCAN's 51% and PBEsol's 48%. Even the 16 d³ and d⁵ ions of V to Fe, which have little orbital moment, were all too small in size in HSE06, by 30 to 57%. The 5 d⁷ and d⁸ ions of Co, Ni and Cu, whose orbital term is left out, were all too large, by 15 to 216%. For nuclei other than transition-metal guests' own, the method passed its check against 73 measured couplings of 45 centres: HSE06's median error in a coupling's size was 7%, with 65 within 30%. DD-PBE0's was 7%, r²SCAN's 10% and PBEsol's 19%. HSE06's median error in 16 measured quadrupole couplings' sizes was 8%, and 58 of 71 centres had the point group of their source's model. Signs weren't checked, and many of the measured values were read from abstracts or from others' tables. Another 8 measured centres have no finished calculation.", "known_error": "In tests in HSE06 on a few centres, the largest coupling of the atom with the most spin changed by up to 7% in a cell twice as large (5 centres, in SiC, AlN, Si₃N₄ and HfO₂), by up to 3% with a higher cutoff and finer grids (9 centres), and by under 1% when relaxed further (10). In the first two of those tests, weaker couplings changed by up to 11% and 6%. All of those were at the Γ point. For five more centres in smaller cells of InGaZnO₄, In₂O₃ and ZnO, three of them at a mean-value point, the higher cutoff and finer grids changed none by over 4%. In narrower gaps the spin reaches further, and the errors are larger: for Se⁺ in Si, in PBEsol, 512 sites on a mesh changed the nearest Si's coupling by about 20%, and a weaker one by over a factor of two. Each PAW file was tested on a few small radicals or free ions, against all-electron X2C in PySCF in the same functional, with the coupling's operator by our own code. Each isotope below has VASP's error in a for the worst test with s-like spin, and for the worst with pure p or d spin, whose a comes from polarisation alone, where there was such a test. Those errors are percentages of the all-electron HSE06 value, and a positive one lies on the side away from zero. With p or d spin, much of r²SCAN's and PBEsol's difference from HSE06 in a is this error in the core's treatment, so b and the atoms' spins compare the functionals more fairly. The field gradients weren't tested in that way. Quadrupole couplings of B, Zn, Ga, Ge and In may be somewhat off. Searching 47 defects again, with three times the random moves, found a state that was over 0.1 eV lower at 5 of their 154 stable charges (3%), all in oxides.", "definitions": "Couplings are for H = S·A·I, with the state's whole spin S, and include the sign of the isotope's magnetic moment. The isotropic part a is the contact term. The axial part b is half of the dipolar principal value of largest size, so an axial tensor has a + 2b along its axis and a − b across it. At g = 2, 28.0 MHz splits a line by 1 mT. Vzz is the electric field gradient's principal value of largest size, and η is |Vxx − Vyy|/|Vzz|. In the methods other than HSE06, b and Vzz are from the principal values whose axes lie nearest to HSE06's. An atom's spin is the net spin, in electrons, of all the space that is nearer to it than to any other atom, so a vacancy's is shared among its neighbours. The parts by angular momentum are those within its PAW sphere, which misses much of a diffuse orbital and can take in some of a neighbour's. Places are in Å from the defect's middle. They and the axes are in the Cartesian frame of the primitive cell below. A small v is a vacancy.", "notes": ["Spin lies in the d shell of Ag. Except in high-spin d⁵ and octahedral d³, the missing orbital term can change its couplings by up to a factor of three, or even their sign."], "structure_in_HSE06": {"in_words": "One Ag lies 0.47 Å from a 7-fold site of Hf, with 5 O at 2.06 to 2.66 Å.", "atoms_as_element_x_y_z_spin": ["Ag 0.00 0.00 0.00 0.53", "O -1.66 -1.01 -0.71 0.14", "O -0.98 1.81 0.29 0.11", "O 0.95 -1.55 1.11 0.07", "O 1.39 1.16 1.29 0.11", "O -0.56 0.73 -2.50 0.00", "O 1.42 -1.61 -1.67 0.00", "O 1.94 1.30 -1.52 0.00"]}, "spin_on_all_atoms_by_element": {"HSE06": {"Ag": 0.53, "Hf": 0.01, "O": 0.46}, "DD-PBE0": {"Ag": 0.53, "Hf": 0.01, "O": 0.46}, "r²SCAN": {"Ag": 0.49, "Hf": 0.01, "O": 0.5}, "PBEsol": {"Ag": 0.45, "Hf": 0.02, "O": 0.53}}, "isotopes": {"¹⁰⁷Ag": {"I": "1/2", "γ/2π_MHz/T": -1.731, "natural_abundance_percent": 51.839, "tests_on_radicals": {"with pure d spin": {"all_electron_a_in_HSE06_MHz": 108, "VASP's_error_percent": {"HSE06": 2}}, "with s-like spin": {"all_electron_a_in_HSE06_MHz": -1759, "VASP's_error_percent": {"HSE06": 1, "r²SCAN": 1, "PBEsol": 0}}, "VASP's_error_in_b_in_HSE06_percent": 1}}, "¹⁷O": {"I": "5/2", "γ/2π_MHz/T": -5.774, "Q_barn": -0.0256, "natural_abundance_percent": 0.038, "tests_on_radicals": {"with s-like spin": {"all_electron_a_in_HSE06_MHz": -275, "VASP's_error_percent": {"HSE06": 3, "r²SCAN": 15, "PBEsol": 6}}, "with pure p spin": {"all_electron_a_in_HSE06_MHz": -58.8, "VASP's_error_percent": {"HSE06": 5, "r²SCAN": 69, "PBEsol": 19}}, "VASP's_error_in_b_in_HSE06_percent": 2}}, "¹⁷⁷Hf": {"I": "7/2", "γ/2π_MHz/T": 1.728, "Q_barn": 3.37, "natural_abundance_percent": 18.6, "tests_on_radicals": {"with pure d spin": "none", "with s-like spin": {"all_electron_a_in_HSE06_MHz": 511, "VASP's_error_percent": {"HSE06": 10, "r²SCAN": 10, "PBEsol": 12}}, "VASP's_error_in_b_in_HSE06_percent": -7}}}, "about_the_shells": "No symmetry was imposed on the runs. The approximate point group has those of the crystal's operations that keep the nearby atoms within 0.07 Å (0.2 Å in a flexible network, if its bonds match), and the main spins and their couplings within 15%, in HSE06 or on a mesh if one was run. Spins and tensors are averaged over it, since the supercell and its k-point often have less symmetry than the defect. Where they split like nuclei by more than that, the group found is too low. A shell is the nuclei of one element that lie about as far from the defect's middle and whose principal values match within about 5% of the largest, by symmetry or by chance. Its values are their mean, and its place, neighbours and axis are those of one of them. Only the defect's own atoms, those with the most spin and the most strongly coupled are given, and none that lies nearly as close to the defect's image in the next cell. The values are for one frozen structure, whose spin can be gathered on fewer atoms than ESR finds. A real centre that hops or tunnels between like distortions shows their average, and one on another of the host's sites may differ.", "approximate_point_group": "C1", "shells": [{"nucleus": "¹⁰⁷Ag", "count": 1, "role": "the defect's own and the one with the most spin in HSE06", "place_Å": "0.00 0.00 0.00", "neighbours": "4 O at 2.06 to 2.23 Å", "spin_on_each_atom": {"HSE06": 0.534, "DD-PBE0": 0.526, "r²SCAN": 0.487, "PBEsol": 0.452}, "spin_in_its_sphere_in_HSE06": {"s": -0.005, "p": -0.002, "d": 0.549}, "isotropic_a_MHz": {"HSE06": 120, "DD-PBE0": 115, "r²SCAN": 112, "PBEsol": 62.9}, "core's_part_of_a_in_HSE06_MHz": 21.6, "axial_b_MHz": {"HSE06": 35.7, "DD-PBE0": 35.2, "r²SCAN": 31.8, "PBEsol": 30.5}, "principal_values_in_HSE06_MHz": [192, 96.8, 72.2], "axis_of_b_in_HSE06": "-0.43 -0.07 0.90"}, {"nucleus": "¹⁷O", "count": 1, "place_Å": "-1.66 -1.01 -0.71", "from_the_nearest_atom_with_the_most_spin_Å": 2.06, "neighbours": "2 Hf at 1.99 to 2.06 Å and 1 Ag at 2.06 Å", "spin_on_each_atom": {"HSE06": 0.136, "DD-PBE0": 0.137, "r²SCAN": 0.144, "PBEsol": 0.144}, "spin_in_its_sphere_in_HSE06": {"s": 0.008, "p": 0.117}, "isotropic_a_MHz": {"HSE06": -64.6, "DD-PBE0": -63.0, "r²SCAN": -67.0, "PBEsol": -52.0}, "core's_part_of_a_in_HSE06_MHz": 18.9, "axial_b_MHz": {"HSE06": -22.8, "DD-PBE0": -22.9, "r²SCAN": -23.9, "PBEsol": -22.8}, "principal_values_in_HSE06_MHz": [-110, -42.2, -41.3], "axis_of_b_in_HSE06": "0.84 0.42 0.34", "quadrupole_coupling_eQVzz/h_MHz": {"HSE06": -3.02, "DD-PBE0": -3.03, "r²SCAN": -3.0, "PBEsol": -3.15}, "η_in_HSE06": 0.28}, {"nucleus": "¹⁷O", "count": 1, "place_Å": "-0.98 1.81 0.29", "from_the_nearest_atom_with_the_most_spin_Å": 2.07, "neighbours": "2 Hf at 1.97 to 2.07 Å and 1 Ag at 2.07 Å", "spin_on_each_atom": {"HSE06": 0.107, "DD-PBE0": 0.107, "r²SCAN": 0.111, "PBEsol": 0.11}, "spin_in_its_sphere_in_HSE06": {"s": 0.007, "p": 0.093}, "isotropic_a_MHz": {"HSE06": -56.1, "DD-PBE0": -54.9, "r²SCAN": -57.1, "PBEsol": -46.5}, "core's_part_of_a_in_HSE06_MHz": 14.7, "axial_b_MHz": {"HSE06": -18.1, "DD-PBE0": -18.2, "r²SCAN": -18.5, "PBEsol": -17.4}, "principal_values_in_HSE06_MHz": [-92.3, -38.1, -37.7], "axis_of_b_in_HSE06": "-0.38 0.87 0.30", "quadrupole_coupling_eQVzz/h_MHz": {"HSE06": -2.97, "DD-PBE0": -2.99, "r²SCAN": -2.91, "PBEsol": -3.09}, "η_in_HSE06": 0.45}, {"nucleus": "¹⁷O", "count": 1, "place_Å": "1.39 1.16 1.29", "from_the_nearest_atom_with_the_most_spin_Å": 2.23, "neighbours": "3 Hf at 2.13 to 2.19 Å and 1 Ag at 2.23 Å", "spin_on_each_atom": {"HSE06": 0.111, "DD-PBE0": 0.112, "r²SCAN": 0.117, "PBEsol": 0.121}, "spin_in_its_sphere_in_HSE06": {"s": 0.006, "p": 0.097}, "isotropic_a_MHz": {"HSE06": -48.7, "DD-PBE0": -47.9, "r²SCAN": -52.1, "PBEsol": -42.6}, "core's_part_of_a_in_HSE06_MHz": 15.8, "axial_b_MHz": {"HSE06": -19.2, "DD-PBE0": -19.3, "r²SCAN": -19.8, "PBEsol": -19.3}, "principal_values_in_HSE06_MHz": [-87.2, -29.5, -29.4], "axis_of_b_in_HSE06": "0.60 0.50 0.62", "quadrupole_coupling_eQVzz/h_MHz": {"HSE06": -1.49, "DD-PBE0": -1.52, "r²SCAN": -1.55, "PBEsol": -1.75}, "η_in_HSE06": 0.43}, {"nucleus": "¹⁷O", "count": 1, "place_Å": "0.95 -1.55 1.11", "from_the_nearest_atom_with_the_most_spin_Å": 2.13, "neighbours": "3 Hf at 2.08 to 2.20 Å and 1 Ag at 2.13 Å", "spin_on_each_atom": {"HSE06": 0.072, "DD-PBE0": 0.073, "r²SCAN": 0.079, "PBEsol": 0.082}, "spin_in_its_sphere_in_HSE06": {"s": 0.005, "p": 0.063}, "isotropic_a_MHz": {"HSE06": -38.1, "DD-PBE0": -37.5, "r²SCAN": -39.9, "PBEsol": -33.2}, "core's_part_of_a_in_HSE06_MHz": 10.1, "axial_b_MHz": {"HSE06": -12.8, "DD-PBE0": -12.9, "r²SCAN": -13.6, "PBEsol": -13.4}, "principal_values_in_HSE06_MHz": [-63.6, -25.4, -25.3], "axis_of_b_in_HSE06": "0.48 -0.62 0.62", "quadrupole_coupling_eQVzz/h_MHz": {"HSE06": -1.31, "DD-PBE0": -1.34, "r²SCAN": -1.37, "PBEsol": -1.63}, "η_in_HSE06": 0.22}, {"nucleus": "¹⁷⁷Hf", "count": 1, "place_Å": "-2.71 -2.53 0.03", "from_the_nearest_atom_with_the_most_spin_Å": 3.7, "neighbours": "7 O at 1.99 to 2.27 Å", "spin_on_each_atom": {"HSE06": 0.004, "DD-PBE0": 0.004, "r²SCAN": 0.004, "PBEsol": 0.006}, "spin_in_its_sphere_in_HSE06": {"p": 0.001, "d": 0.003}, "isotropic_a_MHz": {"HSE06": 12.4, "DD-PBE0": 12.8, "r²SCAN": 13.1, "PBEsol": 14.9}, "axial_b_MHz": {"HSE06": 1.18, "DD-PBE0": 1.19, "r²SCAN": 1.23, "PBEsol": 1.33}, "principal_values_in_HSE06_MHz": [14.7, 11.5, 10.9], "axis_of_b_in_HSE06": "0.50 0.68 -0.53"}, {"nucleus": "¹⁷O", "count": 1, "place_Å": "-3.89 -1.49 -1.61", "from_the_nearest_atom_with_the_most_spin_Å": 4.47, "neighbours": "4 Hf at 2.10 to 2.27 Å", "spin_on_each_atom": {"HSE06": 0.012, "DD-PBE0": 0.013, "r²SCAN": 0.016, "PBEsol": 0.019}, "spin_in_its_sphere_in_HSE06": {"s": 0.001, "p": 0.01}, "isotropic_a_MHz": {"HSE06": -4.93, "DD-PBE0": -4.95, "r²SCAN": -6.42, "PBEsol": -5.27}, "core's_part_of_a_in_HSE06_MHz": 1.68, "axial_b_MHz": {"HSE06": -2.18, "DD-PBE0": -2.23, "r²SCAN": -2.76, "PBEsol": -2.99}, "principal_values_in_HSE06_MHz": [-9.29, -2.78, -2.72], "axis_of_b_in_HSE06": "0.95 0.13 0.29", "quadrupole_coupling_eQVzz/h_MHz": {"HSE06": -0.68, "DD-PBE0": -0.67, "r²SCAN": -0.66, "PBEsol": -0.64}, "η_in_HSE06": 0.39}, {"nucleus": "¹⁷⁷Hf", "count": 1, "place_Å": "-2.71 2.69 0.03", "from_the_nearest_atom_with_the_most_spin_Å": 3.82, "neighbours": "7 O at 1.97 to 2.25 Å", "spin_on_each_atom": {"HSE06": 0.006, "DD-PBE0": 0.006, "r²SCAN": 0.007, "PBEsol": 0.009}, "spin_in_its_sphere_in_HSE06": {"d": 0.007}, "isotropic_a_MHz": {"HSE06": 6.22, "DD-PBE0": 6.46, "r²SCAN": 5.69, "PBEsol": 6.62}, "axial_b_MHz": {"HSE06": 0.96, "DD-PBE0": 0.97, "r²SCAN": 0.96, "PBEsol": 1.06}, "principal_values_in_HSE06_MHz": [8.14, 5.36, 5.17], "axis_of_b_in_HSE06": "0.92 -0.31 0.25"}], "agreement_between_methods": {"about": "Each is against HSE06. The overlap is 1 − Σ|s − s′|/Σ(|s| + |s′|) over all atoms, and is 1 where their spins are the same. The counts and the mean are over the shells above that have a principal value of 5 MHz or more in HSE06, and the mean is of the changes' sizes, in the principal value whose axis lies nearest to that of HSE06's largest. DD-PBE0 has nearly HSE06's share of exact exchange in this host, so their agreement is little test.", "DD-PBE0": {"overlap_of_the_atoms'_spins": 0.99, "shells_with_the_same_sign_of_a": "8 of 8", "same_strongest_shell": true, "mean_change_in_the_largest_principal_value_percent": 2}, "r²SCAN": {"overlap_of_the_atoms'_spins": 0.95, "shells_with_the_same_sign_of_a": "8 of 8", "same_strongest_shell": true, "mean_change_in_the_largest_principal_value_percent": 8}, "PBEsol": {"overlap_of_the_atoms'_spins": 0.92, "shells_with_the_same_sign_of_a": "8 of 8", "same_strongest_shell": true, "mean_change_in_the_largest_principal_value_percent": 15}}, "host_crystal": {"space_group": "P2_1/c", "primitive_cell_Å": ["5.1136 0.0000 -0.0068", "0.0000 5.1816 0.0000", "-0.8647 0.0000 5.2237"], "supercell_matrix": [[-1, 2, -1], [1, 2, 1], [2, -1, -1]], "nearest_image_Å": 12.4}, "run_times": ["a rough start in PBEsol or PBEsol+U, an HSE06 relaxation, and the couplings in HSE06 and then in the three other methods, in VASP (144 atoms): 9,833 s on 16 vCPUs (AMD EPYC)."]}